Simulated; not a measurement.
{"formula": "TiS3", "space_group": "P2_1/m", "property": "relaxed structure and ground state", "method": {"name": "r²SCAN+rVV10", "program": "dft", "in_general": "The crystal is relaxed with density functional theory in a plane-wave PAW code, using r²SCAN+rVV10, with spin. That is r²SCAN, a meta-GGA functional, with the nonlocal rVV10 term for dispersion forces. DFT starts from a learned potential's guess (PET-MAD or PET-OMat) where that lies near the starting structure, and from the starting structure too where the guess goes far. A few collinear magnetic orders are tried wherever a moment survives, and the relaxation keeps the starting symmetry unless such an order lowers it. All this is at 0 K, for perfectly ordered crystals, without zero-point energy, spin–orbit coupling or a Hubbard U."}, "values": {"volume_Å3_per_atom": 18.58, "density_g_per_cm3": 3.22, "formation_energy_eV_per_atom": -1.161, "cohesive_energy_eV_per_atom": 4.7, "band_gap_eV": 0.48, "least_direct_gap_eV": 0.51, "magnetic_order": "none"}, "structure": {"cell": {"a": 4.996, "b": 3.402, "c": 8.818, "beta": 97.44}, "sites": [["Ti", "2e", 0.2155, 0.25, 0.3476], ["S", "2e", 0.0293, 0.25, 0.822], ["S", "2e", 0.6227, 0.25, 0.8254], ["S", "2e", 0.7381, 0.25, 0.4498]], "relaxed_in": "r²SCAN+rVV10", "starting_structure": "a measured one from the Crystallography Open Database", "before_relaxation": {"space_group": "P2_1/m", "cell": {"a": 4.948, "b": 3.379, "c": 8.748, "beta": 97.62}, "sites": [["Ti", "2e", 0.2128, 0.25, 0.349], ["S", "2e", 0.0386, 0.25, 0.8236], ["S", "2e", 0.6117, 0.25, 0.827], ["S", "2e", 0.7399, 0.25, 0.4486]]}}, "measured": ["Measured at 293 K: a = 4.948 Å, b = 3.379 Å, c = 8.748 Å and β = 97.62° (Lipatov et al., Nanoscale, 2015; COD 1520546). The relaxed volume is 2.5% larger. In the measured cell, the relaxed fractional coordinates put every atom within 0.06 Å of its measured place. One S atom's nearest S in the measured crystal lies at 2.12 Å, and in the relaxed one those two lie 2.04 Å apart. Either the calculation or the measurement may be at fault, since published coordinates are often much less sure than the cell."], "notes_on_the_results": {"notes": ["Relaxed TiS₃: space group P2_1/m, 8 atoms in the primitive cell, 18.58 Å³ per atom, 3.22 g/cm³", "Neighbours: Ti has 8 S at 2.46 to 2.66 Å. S1 has 1 S at 2.04 Å and 2 Ti at 2.48 Å. S2 has 1 S at 2.04 Å and 2 Ti at 2.49 Å. S3 has 4 Ti (2 at 2.46, 1 at 2.65 and 1 at 2.66 Å). The shortest Ti–Ti distance is 3.40 Å.", "The strongest bonds, judged by their lengths, form layers, and the shortest contact between those is S–S at 3.62 Å.", "Formation energy: −1.161 eV per atom, from ω-Ti (space group P6/mmm, lower in r²SCAN+rVV10 than its usual form) and orthorhombic S₈ (space group Fddd).", "Magnetism: no moments. No lower state came from starting with parallel or opposed spins.", "Band gap (r²SCAN+rVV10): 0.48 eV, indirect, from Γ to the zone-boundary point k = (0, 0, 0.5). The least direct gap is 0.51 eV, at the zone-boundary point k = (0, 0, 0.5). Here k is in the reciprocal axes of the conventional cell."]}, "run_times": {"this_calculation": ["r²SCAN+rVV10 single point, 4 runs (8 atoms): from 5 s (80 k-points, light settings) to 23 s (80 k-points, spin-polarised, light settings) on 4 vCPUs (Intel Xeon), summing to 54 s.", "r²SCAN+rVV10 relaxation, 2 runs (8 atoms): 16 s (288 k-points, 4 steps) and 31 s (126 k-points, 12 steps) on 16 vCPUs (Intel Xeon).", "r²SCAN+rVV10 single point with band energies (8 atoms, 150 k-points, bands at 244 k-points): 7 s on 16 vCPUs (Intel Xeon).", "r²SCAN+rVV10 single point with band energies, 2 runs (8 atoms, 150 k-points): 8 s (bands at 11 k-points) and 9 s (bands at 22 k-points) on 4 vCPUs (Intel Xeon).", "Together these used 19 vCPU-minutes."]}}